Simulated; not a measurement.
{"formula": "HfZrFeSi2", "space_group": "C2/m", "property": "Bader charges", "method": {"name": "r²SCAN, with Bader's analysis of the density", "program": "our DFT code", "known_error": "In our tests on over 100 crystals, our DFT code's and VASP's mean charges of an element differed by 0.01 e in the median, and by about 0.3 e at most, in perchlorates, where our DFT code's match a calculation with all the electrons."}, "notes": ["Sites are numbered by element in the order of the structure's list, and are given only where an element's atoms differ by 0.05 e or more.", "A Bader charge is not an oxidation state: in a salt it's usually smaller, and in an alloy it also counts how the atoms share the space.", "Our own script averages the atoms' charges, and gives any maximum of the density on a bond between two like atoms of a non-metal or metalloid to those atoms.", "Electrons between the atoms, as in an electride, count as an atom's unless the density has a maximum there.", "The values leave out spin–orbit coupling.", "The remaining notes are on the crystal's structure and ground state.", "r²SCAN puts the magnetic metals Cr, Fe and Co too low in energy beside many of their compounds, so one that has been made can seem unstable, most of all where that element is among its competing phases.", "r²SCAN can give a metal moments that are too large, or that the real one lacks, and can choose the wrong order."], "values": {"mean_charges_e": {"Hf": 1.52, "Zr": 1.37, "Fe": -0.56, "Si": -1.16}, "charges_of_unlike_sites_e": {"Si1": -0.83, "Si2": -1.49}, "mean_basin_volumes_Å3": {"Hf": 14.0, "Zr": 15.3, "Fe": 13.7, "Si": 18.4}}, "structure": {"cell": {"a": 9.849, "b": 3.888, "c": 9.477, "beta": 118.39}, "sites": [["Hf", "4i", 0.0028, 0, 0.3276], ["Zr", "4i", 0.1886, 0, 0.1009], ["Fe", "4i", 0.2784, 0, 0.6289], ["Si", "4i", 0.3558, 0, 0.4298], ["Si", "4i", 0.4873, 0, 0.1227]], "relaxed_in": "r²SCAN", "starting_structure": "a calculated one from the Open Quantum Materials Database"}, "ground_state": {"method": "r²SCAN", "program": "our DFT code", "energy_above_hull_meV_per_atom": 21, "magnetic_order": "antiferromagnetic"}, "run_times": {"this_property": ["Our DFT code, r²SCAN single point with Bader charges (20 atoms, 400 k-points, spin-polarised): 3.8 min on 16 vCPUs (AMD EPYC)."]}}